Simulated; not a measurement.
{"material": "Pm-3m TbZn(100) on Im-3m Mo(100)", "family": "joints between two conductors", "design": {"substrate": "Mo", "film": "TbZn", "fit": 1}, "method": "One abrupt interface between two stoichiometric slabs in vacuum, at 0 K, with the film strained to the substrate. Each crystal was relaxed beforehand in r²SCAN+rVV10 in VASP. The learned potential PET-MAD ranked its faces and endings, and with D3 chose the arrangement, and but for a ferromagnet set the film's thinning and inner displacements and each slab's far face, which DFT holds as they are. r²SCAN+rVV10 in our DFT code (PAW, 480 eV, dipole correction) relaxed up to 6 Å on each side of the interface, and the same atoms of each slab alone, for up to three pairs of endings. The values are those of the pair with the highest work of separation less what its two cuts cost in the potential.", "check_against_measurements": {"summary": "The works were compared with published values for 30 pairs. The 6 pairs of solid elements, whose values rest on estimated surface energies, were 0.27 J/m² off (root mean square), but the 24 of a metal on a carbide, nitride or boride, mostly measured as liquid drops and then raised by 28% (the median by which the solid metals' calculated surface energies exceed their liquids' measured surface tensions), were 1.3 J/m² too high on average, and their differences hardly beat predicting none (1.15 against 1.26 J/m²). The work functions of 41 faces, nearly all of elements, were 0.31 eV off, and 0.11 eV too low on average. Works between other compounds, and the distance, are unchecked. About a fifth of the library was added after this comparison: most of its magnets, ordered alloys and semimetals, every crystal of over 24 atoms, and those with Pr, Nd or a noble gas.", "properties": {"work of separation": {"bar": "missed, with an error in a change of 1.18 J/m², against a bar of 0.45 and 1.44 for predicting no change", "least_change_taken_as_resolved": "1.45 J/m²"}, "contact potential": {"bar": "missed, with an error in a change of 0.41 eV, against a bar of 0.30 and 0.82 for predicting no change", "least_change_taken_as_resolved": "0.45 eV"}}}, "known_limit": "Where our DFT code holds a lanthanide's 4f shell in the core, it uses pslibrary's PAW files with an added f projector. That projector was set by agreement with VASP, so a repeat in VASP isn't wholly independent. Where a line on other endings gives only their values, their warnings weren't printed. Such an ending may have a field, charge in its bands, next to no gap or rearranged atoms, as about half of those in a test of junctions did.", "warnings": ["The 4f electrons of Tb are held in the core, as for a trivalent atom.", "Nothing tests whether the two crystals would react, or whether this interface could be grown. Other faces, endings or oxygen contents can give very different values."], "substrate": {"formula": "Mo", "space_group": "Im-3m", "lattice_lengths_A": [3.149, 3.149, 3.149], "face": "(100)", "cells_in_the_ending": 1, "outer_planes_before_relaxing": "Mo, Mo at 1.6 Å", "bare_work_function_eV": 3.89}, "film": {"formula": "TbZn", "space_group": "Pm-3m", "lattice_lengths_A": [3.546, 3.546, 3.546], "face": "(100)", "cells_in_the_ending": 1, "outer_planes_before_relaxing": "Zn, Tb at 1.8 Å", "bare_work_function_eV": 4.17}, "fit": "4 cells of TbZn(100) on 5 of Mo(100), with [001] along [02-1], in 49.6 Å² and 72 atoms; the film is strained by −0.7% and −0.7% in the plane and +0.7% along its normal", "values": {"work_of_separation_J_per_m2": 3.98, "shortest_distance_across_A": 2.55, "contact_potential_eV": 0.28}, "standard_errors": {}, "definitions": {"work_of_separation_J_per_m2": "The energy to part the interface into two relaxed slabs, with the film still strained.", "shortest_distance_across_A": "The shortest distance between an atom of the substrate and one of the film.", "contact_potential_eV": "The film's work function less the substrate's, on the bare faces that join."}, "search": ["the learned potential PET-MAD, with D3's dispersion, relaxed 32 placings of 2 pairs of endings, and has a work of separation of 3.88 J/m² for this one", "TbZn ends, before relaxing and in one cell of its face, in Zn, Tb at 1.8 Å", "the potential has no spin, and was given Y in place of Tb"], "other_endings": ["in the same DFT with TbZn ending in Tb, Zn at 1.8 Å, which ranks 0.63 J/m² behind: contact potential −0.73 eV and work of separation 3.36 J/m²"], "bonding": "shortest distance across 2.55 Å (Zn–Mo, the film's atom first); contacts within 1.17 times their covalent radii and 0.7 Å of both atoms' shortest: Zn–Mo 40.3 per nm² at 2.55–2.94 Å, Tb–Mo 2.0 per nm² at 3.79 Å", "structure": {"cell_A": [[3.149, 6.298, 0.0], [-6.298, 3.149, 0.0], [0.0, 0.0, 38.4]], "symbols": "Mo Mo Mo Mo Mo Mo Mo Mo Mo Mo Mo Mo Mo Mo Mo Mo Mo Mo Mo Mo Mo Mo Mo Mo Mo Mo Mo Mo Mo Mo Mo Mo Mo Mo Mo Mo Mo Mo Mo Mo Tb Zn Tb Zn Tb Zn Tb Zn Tb Zn Tb Zn Tb Zn Tb Zn Tb Zn Tb Zn Tb Zn Tb Zn Tb Zn Tb Zn Tb Zn Tb Zn", "substrate_atoms": 40, "positions_from_the_learned_potential_A": [[-1.56, 4.73, 6.8], [-3.15, 3.15, 8.16], [-1.57, 4.72, 9.82], [-3.15, 3.15, 11.35], [-1.58, 4.72, 12.96], [-3.15, 3.16, 14.49], [-1.59, 4.73, 16.11], [-3.03, 3.23, 17.6], [-1.56, 7.88, 6.8], [-3.15, 6.3, 8.16], [-1.57, 7.87, 9.82], [-3.15, 6.3, 11.35], [-1.58, 7.87, 12.96], [-3.16, 6.3, 14.49], [-1.57, 7.88, 16.11], [-3.22, 6.42, 17.6], [-4.71, 4.73, 6.8], [-6.29, 3.15, 8.16], [-4.72, 4.72, 9.82], [0.0, 0.0, 11.35], [-4.72, 4.72, 12.97], [-6.29, 3.16, 14.49], [-4.73, 4.72, 16.2], [-3.07, 9.34, 17.6], [1.58, 4.73, 6.8], [0.0, 3.15, 8.16], [1.58, 4.72, 9.82], [0.0, 3.15, 11.35], [1.58, 4.72, 12.96], [0.0, 3.14, 14.49], [1.57, 4.71, 16.11], [-0.11, 3.08, 17.6], [-1.56, 1.58, 6.8], [0.0, 6.3, 8.16], [-1.57, 1.58, 9.82], [0.0, 6.3, 11.35], [-1.57, 1.58, 12.96], [-0.0, 6.3, 14.45], [-1.57, 1.57, 16.11], [-0.0, 6.3, 17.44], [-4.71, 4.71, 31.6], [-2.34, 5.5, 29.94], [-4.71, 4.71, 28.09], [-2.34, 5.5, 26.31], [-4.7, 4.72, 24.53], [-2.51, 5.44, 22.73], [-4.72, 4.71, 19.99], [-1.65, 5.05, 19.04], [-3.13, 7.86, 31.6], [-3.92, 2.35, 29.94], [-3.13, 7.86, 28.09], [-3.92, 2.35, 26.31], [-3.13, 7.86, 24.53], [-4.0, 2.55, 22.7], [-3.15, 7.83, 21.09], [-1.26, 7.95, 19.04], [-1.56, 3.13, 31.6], [0.8, 3.93, 29.94], [-1.56, 3.14, 28.09], [0.81, 3.93, 26.31], [-1.56, 3.14, 24.53], [0.86, 3.76, 22.73], [-1.55, 3.15, 21.09], [1.27, 4.65, 19.03], [0.02, 6.28, 31.6], [-0.77, 0.78, 29.94], [0.02, 6.29, 28.09], [-0.77, 0.78, 26.31], [0.02, 6.29, 24.53], [-0.57, 0.84, 22.7], [0.02, 6.3, 21.14], [-1.51, 1.27, 19.02]], "relaxed_positions_A": [[-1.56, 4.73, 6.8], [-3.15, 3.15, 8.16], [-1.57, 4.72, 9.82], [-3.15, 3.15, 11.35], [-1.58, 4.73, 12.97], [-3.15, 3.16, 14.48], [-1.59, 4.73, 16.09], [-3.05, 3.22, 17.57], [-1.56, 7.88, 6.8], [-3.15, 6.3, 8.16], [-1.57, 7.87, 9.82], [-3.15, 6.3, 11.35], [-1.57, 7.88, 12.97], [-3.16, 6.3, 14.48], [-1.57, 7.88, 16.09], [-3.22, 6.39, 17.57], [-4.71, 4.73, 6.8], [-6.29, 3.15, 8.16], [-4.72, 4.72, 9.82], [0.0, 0.0, 11.35], [-4.72, 4.72, 12.98], [-6.28, 3.15, 14.48], [-4.72, 4.72, 16.17], [-3.08, 9.35, 17.57], [1.58, 4.73, 6.8], [0.0, 3.15, 8.16], [1.58, 4.72, 9.82], [0.0, 3.15, 11.35], [1.57, 4.72, 12.97], [-0.0, 3.13, 14.48], [1.57, 4.71, 16.09], [-0.1, 3.08, 17.57], [-1.56, 1.58, 6.8], [0.0, 6.3, 8.16], [-1.57, 1.58, 9.82], [0.0, 6.3, 11.35], [-1.57, 1.57, 12.97], [0.0, 6.3, 14.44], [-1.56, 1.57, 16.09], [0.0, 6.3, 17.43], [-4.72, 4.71, 31.65], [-2.36, 5.5, 30.0], [-4.72, 4.72, 28.14], [-2.35, 5.51, 26.37], [-4.72, 4.72, 24.58], [-2.55, 5.44, 22.74], [-4.72, 4.72, 19.95], [-1.64, 5.01, 19.02], [-3.14, 7.86, 31.65], [-3.93, 2.36, 30.0], [-3.14, 7.87, 28.14], [-3.93, 2.36, 26.37], [-3.14, 7.87, 24.58], [-4.0, 2.55, 22.74], [-3.14, 7.86, 21.13], [-1.29, 7.93, 19.01], [-1.57, 3.14, 31.65], [0.79, 3.93, 30.0], [-1.57, 3.14, 28.14], [0.79, 3.93, 26.37], [-1.57, 3.14, 24.58], [0.86, 3.74, 22.75], [-1.57, 3.15, 21.13], [1.29, 4.66, 19.02], [0.0, 6.29, 31.65], [-0.78, 0.78, 30.0], [0.01, 6.29, 28.14], [-0.78, 0.78, 26.37], [0.01, 6.29, 24.58], [-0.58, 0.85, 22.74], [0.01, 6.3, 21.17], [-1.51, 1.29, 19.01]], "largest_force_eV_per_A": 0.062}, "run_times": ["structure search with the learned potential PET-MAD and D3 (72 atoms): 125 s on 16 vCPUs (AMD EPYC).", "r²SCAN+rVV10 relaxation of a slab in our DFT code, 4 runs (32 to 72 atoms): 23 to 116 s each on 16 vCPUs (AMD EPYC, Intel Xeon).", "r²SCAN+rVV10 single point of a slab in our DFT code, 3 runs (32 to 72 atoms): 204 to 1,122 s each on 16 vCPUs (AMD EPYC, Intel Xeon).", "r²SCAN+rVV10 single point of a slab in our DFT code, 2 runs (40 to 72 atoms): 23 to 286 s each on 16 vCPUs (AMD EPYC, Intel Xeon).", "r²SCAN+rVV10 relaxation of a slab in our DFT code (32 atoms): 94 s on 16 vCPUs (AMD EPYC)."]}